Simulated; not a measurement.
{"formula": "YAu6Zn6", "space_group": "Immm", "property": "orbital make-up of the electronic states", "method": {"name": "r²SCAN, with Löwdin's projections of the states", "program": "our DFT code", "known_error": "In our tests on 61 crystals, our DFT code and VASP agreed within 0.05 eV on a centre and 1 point on a share nine times in ten, but another choice of orbitals often changes a share by 10 to 60% of itself, and typically moves a centre by 0.1 eV, or by 0.3 for an early metal's d and 0.7 for a metal's p."}, "notes": ["Our DFT code projects the states on free atoms' orbitals, made orthogonal by Löwdin's method, and our own script averages over energy, so counts and shares are approximate.", "A shell's centre is the mean energy of the middle 80% of its filled states, over all its element's atoms, and its marks are the means around their 10% and 90% points. Its count includes its share of the bonds, so a formally empty shell has one too.", "In our tests against measurement (in arXiv:1505.05245 and arXiv:2007.11150), r²SCAN put the d states of Zn and Cd 1.6 to 3.2 eV too high.", "Energies are from the Fermi level, and states are counted down to −12 eV, or −17 for Y 4d and Zn 3d. A shell may have gaps between its marks, so its centre is a mean and needn't be a level. Weight in a distant band can pull a mark far out, and the centre too.", "Densities of states are of both spins, and are converged to about 5%, except beside narrow peaks and in dips. Those at the Fermi level are averaged over about 0.1 eV, so beside a steep edge they take in its tail.", "The d shell of Y is wide enough to take in part of the neighbours' states, so its weight in the filled states and at the Fermi level can be too high.", "These states are calculated without spin–orbit coupling, which would split Au 5d."], "caution": "Some of these results are doubtful; see the notes after them.", "structure": {"cell": {"a": 5.191, "b": 8.957, "c": 9.314}, "sites": [["Y", "2a", 0, 0, 0], ["Au", "4g", 0, 0.3345, 0], ["Au", "4i", 0, 0, 0.3399], ["Au", "4j", 0.5, 0, 0.1755], ["Zn", "4h", 0, 0.2584, 0.5], ["Zn", "8k", 0.25, 0.25, 0.25]], "relaxed_in": "r²SCAN", "starting_structure": "a calculated one from the Open Quantum Materials Database"}, "values": {"filled_shells": {"Y 4d": {"electrons_per_atom": 2.4, "centre_eV": -3.18, "lower_mark_eV": -7.2, "upper_mark_eV": -0.3}, "Au 5d": {"electrons_per_atom": 9.7, "centre_eV": -4.92, "lower_mark_eV": -6.6, "upper_mark_eV": -3.6}, "Zn 3d": {"electrons_per_atom": 10.0, "centre_eV": -7.85, "lower_mark_eV": -8.4, "upper_mark_eV": -6.9}}, "states_at_the_fermi_level_per_eV_per_atom": 0.3, "mean_states_per_eV_per_atom_in_ranges_from_the_fermi_level": {"−1.5 to 0 eV": 0.27, "−0.3 to 0 eV": 0.3, "0 to 0.3 eV": 0.31, "0 to 1.5 eV": 0.28}, "shares_at_the_fermi_level_percent": {"Y 4d": 20, "Au 5d": 10, "Zn 3d": 1, "the rest": 69}, "states_at_the_fermi_level_per_eV_per_atom_of_its_element": {"Y 4d": 0.78, "Au 5d": 0.065, "Zn 3d": 0.007}}, "ground_state": {"method": "r²SCAN", "program": "our DFT code", "energy_above_hull_meV_per_atom": 9, "magnetic_order": "none"}, "notes_on_the_results": {"notes": ["Within 1.5 eV of the Fermi level the density of states, per eV and atom and averaged over about 0.1 eV, is highest (0.36) at +0.55 eV. Within 1.5 eV of the Fermi level it is lowest (0.19) at +1.35 eV.", "The rest of the states lies in shells that aren't named, such as most elements' outer s, or in no orbital, as between the atoms. At the Fermi level it is so large that the named shells are a poor description. Most metals' empty p shells aren't projected on, so their neighbours' counts and shares take in part of that weight.", "The remaining notes are on the crystal's structure and ground state.", "The crystal lies 9 meV per atom above another structure of this formula, one from Alexandria in space group P6/mmm."]}, "run_times": {"this_property": ["Our DFT code, r²SCAN single point with density of states (13 atoms, 8×8×8 k-mesh, 15×15×15 k-mesh for the density of states): 50 s on 16 vCPUs (AMD EPYC)."]}}